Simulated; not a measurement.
{"formula": "HgGa4P4Se", "space_group": "R3m", "property": "point defect", "of": {"defect": "interstitial H"}, "method": {"name": "r²SCAN supercell at one k-point, searched from several starting structures in PBEsol, corrected for its size, and set against HSE06's band edges", "program": "VASP 6.6.1, with our DFT code for the band edges and the permittivity, and pydefect 0.10.1 for the correction", "known_error": "Hydrogen's levels were 0.07 eV from measured ones on average in eight semiconductors; formation energies were 0.5 eV off for Schottky and Frenkel pairs, nearly all in halides, and a like calculation of neutral oxygen vacancies was 0.8 eV off."}, "notes": ["Charges from +1 to −1 were calculated, in a supercell of 70 atoms whose images lie 10.3 Å apart. There, at one mean-value k-point, away from Γ, VASP relaxed eleven defect structures with PBEsol, and then, with r²SCAN, the best at each charge that the defect held. A relaxation stops, often at its first step in the second functional, once it is predicted to gain under 4 meV more in the first or 8 meV in the second, and that gain is counted. One that runs out of steps may have up to 50 meV left. The size correction (after Kumagai and Oba) uses a static permittivity of 12.9 to 14.5 by axis.", "H₂ is taken as no richer than at 1000 K and 1 bar, and all else is at 0 K.", "Only its likeliest places were calculated, so a lower one may have been missed. Only the nearest neighbours are listed, so longer bonds may be left out.", "The remaining notes are on the crystal's structure and ground state.", "With spin–orbit coupling a gap in r²SCAN is usually too narrow, so it needn't be nearer the real one than the gap without."], "caution": "The crystal's structure or ground state is in some doubt; see the notes after the results.", "structure": {"cell": {"a": 3.904, "c": 49.27}, "sites": [["Hg", "3a", 0, 0, 0], ["Ga", "3a", 0, 0, 0.1919], ["Ga", "3a", 0, 0, 0.398], ["Ga", "3a", 0, 0, 0.5885], ["Ga", "3a", 0, 0, 0.795], ["P", "3a", 0, 0, 0.0494], ["P", "3a", 0, 0, 0.2399], ["P", "3a", 0, 0, 0.4461], ["P", "3a", 0, 0, 0.843], ["Se", "3a", 0, 0, 0.6374]], "relaxed_in": "r²SCAN", "starting_structure": "a calculated one, made by putting other elements into a structure from the Materials Project or the Crystallography Open Database and relaxing it with the learned potential PET-OMat"}, "values": {"host_band_gap_eV": 1.63, "stable_charges": [1, -1], "transition_levels": [{"charges": "+1/-1", "above_valence_band_eV": 1.2, "below_conduction_band_eV": 0.44}], "formation_energy_with_fermi_level_at_valence_band_top_eV": {"+1": 0.82, "-1": 3.21}, "formation_energy_with_fermi_level_in_mid_gap_eV": 1.64, "growth_for_these_energies": {"favours_the_defect": "most", "chemical_potentials_from_elements_at_0_K_eV": {"H": -0.71}, "in_equilibrium_with": ["H₂ gas at 1000 K and 1 bar"]}}, "ground_state": {"method": "r²SCAN", "program": "our DFT code", "energy_above_hull_meV_per_atom": 29, "magnetic_order": "none"}, "notes_on_the_results": {"notes": ["Aligned by the mean electrostatic potential, HSE06's valence-band top lies 0.26 eV below r²SCAN's, and its conduction-band bottom 0.20 eV above r²SCAN's, whose gap is 1.18 eV with the supercell's settings. These values leave out spin–orbit coupling, which narrows the ground state's gap by 0.11 eV. Unless it is said below, a deep level stays put while those edges move, so its depth changes by that edge's shift.", "The level (+1/−1) takes more than one electron at once (negative U), and there the charge 0 lies 0.43 eV higher by a hydrogen-like estimate.", "At a charge of +1, it has 1 Se at 1.49 Å. At a charge of −1, it has 1 Ga at 1.64 Å.", "The remaining notes are on the crystal's structure and ground state.", "Without spin–orbit coupling, a narrow gap in r²SCAN of a compound of Sb, Te, Hg or Tl can be too wide as well as too narrow."]}, "run_times": {"this_property": ["Our DFT code, r²SCAN single point (10 atoms, 49 k-points): 11 s on 4 vCPUs (AMD EPYC).", "Our DFT code, HSE06 single point with band energies (10 atoms, 100 k-points, bands at 2 k-points): 40 min on 16 vCPUs (AMD EPYC).", "Our DFT code, r²SCAN single point with band energies (10 atoms, 121 k-points, bands at 4 k-points): 13 s on 4 vCPUs (AMD EPYC).", "Our DFT code, r²SCAN DFPT Γ-point phonons, permittivity and Born charges with their ground state (10 atoms, 128 k-points, 1,024-point k-mesh for the density and further k-points of its own for the field's response): 2.3 min on 16 vCPUs (AMD EPYC).", "pydefect, finite-size charge corrections, 11 runs: 2 to 3 s each on 4 vCPUs (AMD EPYC), summing to 25 s.", "Its runs, timed or not, include those on the perfect crystal, and any on an element, but not those behind its hull of competing phases."]}}